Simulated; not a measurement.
{"formula": "DyTlPo2", "space_group": "R-3m", "property": "effective masses", "method": {"name": "r²SCAN+rVV10 without spin–orbit coupling or phonons, as the bare bands' conductivity masses, averaged over each edge's carriers at 300 K", "program": "Our DFT code and BoltzTraP2 26.3.1", "known_error": "We have no test with 4f electrons in the core, and in our tests on two lead chalcogenides, of whose gaps spin–orbit coupling takes much, masses without it were about four times the measured ones or more."}, "notes": ["A carrier's mass is the harmonic mean over directions.", "The distance to the next band is the least at one k-point, among the states within 0.1 eV of the edge.", "Spin–orbit coupling on its heavy atoms can change the masses markedly.", "Real 4f levels, which are left out, can lie within the gap, and then take the place of a band edge.", "Coordinates of k are in the reciprocal axes of the conventional cell.", "The remaining notes are on the crystal's structure and ground state.", "Nearly all the compounds of Po from which the hull is built are copies of like elements' compounds, so a missing competing phase is likelier than usual.", "Dy is calculated as trivalent, with its 4f electrons held in the core, so their moment and levels are left out. Its PAW file is pslibrary's, regenerated with an added f projector that was set by agreement with VASP.", "Without spin–orbit coupling, the gap in r²SCAN+rVV10 of a compound of Pb, Bi or Po can be far wider than the real one, as it is in PbTe and Bi₂Te₃."], "caution": "Some of these results are doubtful; see the notes after them.", "values": {"electron_mass_mₑ": 0.51, "electron_masses_by_direction_mₑ": {"in the ab plane": 0.36, "along c": 3.4}, "electron_density_of_states_mass_mₑ": 2.7, "effective_density_of_conduction_states_at_300_K_per_cm3": 1.1e+20, "conduction_bottom_at": "zone-boundary point k = (0, 0.5, 1)", "distance_to_the_next_conduction_band_eV": 0.37, "hole_mass_mₑ": 0.18, "hole_masses_by_direction_mₑ": {"in the ab plane": 0.23, "along c": 0.12}, "hole_density_of_states_mass_mₑ": 0.18, "effective_density_of_valence_states_at_300_K_per_cm3": 1.9e+18, "valence_top_at": "zone-boundary point k = (0, 0, 1.5)", "distance_to_the_next_valence_band_eV": 0.77}, "structure": {"cell": {"a": 4.492, "c": 24.672}, "sites": [["Dy", "3a", 0, 0, 0], ["Tl", "3b", 0, 0, 0.5], ["Po", "6c", 0, 0, 0.2601]], "relaxed_in": "r²SCAN+rVV10", "starting_structure": "a guess, made by putting other elements into another crystal's structure, with its cell estimated from like compounds, by learned potentials and a fit to DFT's volumes"}, "ground_state": {"method": "r²SCAN+rVV10", "program": "our DFT code", "energy_above_hull_meV_per_atom": 0, "magnetic_order_without_4f_moments": "none"}, "notes_on_the_results": {"notes": ["Spin–orbit coupling, which is left out, may take much of so narrow a gap or invert it, which would make these masses false.", "The remaining notes are on the crystal's structure and ground state.", "A further run in VASP shows that spin–orbit coupling may open, close or invert a gap in the ground state."]}, "run_times": {"this_property": ["Our DFT code, r²SCAN+rVV10 single point with band energies, 4 runs (4 atoms, 196 k-points): from 16 s (bands at 1 k-point) to 40 s (bands at 253 k-points) on 4 vCPUs (Intel Xeon), summing to 1.8 min.", "Our DFT code, r²SCAN+rVV10 single point with band energies, 3 runs (4 atoms, 196 k-points): from 10 s to 15 s (both of those: bands at 320 k-points) on 16 vCPUs (Intel Xeon), summing to 37 s.", "BoltzTraP2, band interpolation and Boltzmann transport (4 atoms, 3 bands, 719 irreducible k-points): 34 s on 4 vCPUs (AMD EPYC).", "Together these used 19 vCPU-minutes."]}}